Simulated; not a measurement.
{"material": "amorphous As₂₁Ge₅Te₇₄", "family": "selector and phase-change alloys", "design": {"base": "Te", "second": "Ge", "second_percent": 5, "third": "As", "third_percent": 21, "fourth": null, "fourth_percent": 0}, "nominal_atomic_percent": {"As": 21.0, "Ge": 5.0, "Te": 74.0}, "method": "One cell of this glass, which learned potentials quenched from the melt and DFT then relaxed. One cell's values scatter about the glass's. The melts were cooled under a load, which was chosen to bring six trial glasses near their measured densities. So fast a quench leaves more disorder than a real glass has, and the composition may really crystallise or unmix. VASP then calculated the cells in r²SCAN+rVV10 at one k-point, without spin. A cell counts as relaxed if no force is over 0.15 eV/Å. A learned potential proposes how the ions follow a strain or a field, and directions in which it slides are pinned. That can leave one cell's modulus a fifth too high. The moduli are Voigt's averages, an upper bound. Neighbours are counted within 0.4 Å of the sum of their covalent radii but not across four-membered rings, and their means are over the atoms. The mean bond length averages each kind of bond's median. The formation energy is from the elements' crystals and molecules, whose runs had their own cutoff and k-meshes, with no correction. The electrons' responses are plain r²SCAN's. The spectrum is of independent electrons on a finer mesh, with the empty bands raised by HSE06's shift. Tauc's line is fitted where α is 100,000 to 400,000 per cm. The index is at 1550 nm, from that spectrum alone. The index leaves out the defects' absorption, below the Tauc gap or under 0.25 eV in r²SCAN. A nearly gapless cell's index can be a fifth from the others'.", "check_against_measurements": {"summary": "Against measurements on chalcogenide films and glasses, this method's mean error, and its root-mean-square error in a change, were: density 3% low and 4% (32 cases, and 1 with no value); Young's modulus 14% low and 20% (32 cases); index 7% high and 11% (18 cases); dielectric constant κ 4% high and 24% (8 cases, and 2 with no value); Tauc gap 22% low and 29% (27 cases). Over amorphous materials of all sorts, they were 1% high and 2% for 50 bond lengths, and 1% high and 13% for 53 coordination numbers. Between like materials the Tauc gap did no better than predicting no change. There were too few cases to judge dielectric constant κ. No formation energy or thermal conductivity was compared.", "properties": {"density": {"bar": "met", "least_change_taken_as_resolved": "10%"}, "Young's modulus": {"bar": "missed, with an error in a change of 20%, against a bar of 13% and 44% for predicting no change", "least_change_taken_as_resolved": "22%"}, "refractive index": {"bar": "missed, with an error in a change of 11%, against a bar of 3.5% and 22% for predicting no change", "least_change_taken_as_resolved": "13%"}, "mean bond length": {"bar": "missed, with an error in a change of 2.7% among films, against a bar of 2% and 22% for predicting no change", "least_change_taken_as_resolved": "4%"}, "mean coordination number": {"bar": "missed, with an error in a change of 13% (15% among films), against a bar of 10% and 69% for predicting no change", "least_change_taken_as_resolved": "17%"}}, "failed": {"Tauc gap, between like materials": "an error in a change of 29%, against a bar of 9% and 24% for predicting no change"}}, "atoms_in_the_cell": {"As": 20, "Ge": 5, "Te": 72}, "density_g_per_cm3": 5.438, "youngs_modulus_gpa": 20.103, "mean_coordination": 2.412, "mean_bond_length_angstrom": 2.704, "formation_energy_ev_per_atom": 0.109, "bulk_modulus_gpa": 14.033, "shear_modulus_gpa": 7.969, "failures": [], "structure_from_the_learned_potential": {"cubic_cell_side_angstrom": 14.737, "positions_angstrom": {"As": [[13.972, 9.027, 9.041], [10.243, 4.244, 5.435], [7.776, 9.466, 1.553], [1.824, 9.166, 5.807], [4.996, 3.505, 0.245], [10.075, 0.541, 2.752], [13.399, 9.36, 6.604], [14.626, 2.102, 8.098], [12.959, 8.286, 14.042], [6.949, 12.547, 11.82], [11.563, 4.011, 7.531], [4.044, 5.252, 1.698], [2.683, 1.73, 1.782], [5.155, 3.403, 11.115], [11.398, 11.721, 3.625], [6.013, 10.507, 12.89], [10.374, 11.236, 10.132], [13.18, 11.763, 7.253], [2.7, 3.793, 3.183], [3.334, 3.324, 6.828]], "Ge": [[2.313, 6.864, 8.914], [4.882, 11.37, 0.189], [10.959, 9.063, 6.769], [0.524, 4.952, 2.94], [5.94, 5.513, 3.266]], "Te": [[2.01, 3.603, 13.421], [0.204, 0.889, 1.797], [8.276, 5.712, 2.087], [1.861, 10.005, 8.282], [10.489, 11.636, 7.466], [13.723, 4.77, 0.766], [13.08, 13.167, 5.012], [3.814, 10.772, 4.833], [9.816, 3.692, 9.491], [9.071, 13.873, 4.744], [0.845, 8.297, 11.836], [12.006, 2.027, 4.014], [11.415, 3.463, 1.638], [4.682, 13.1, 10.545], [1.146, 11.585, 1.444], [8.608, 7.866, 12.617], [6.952, 4.318, 7.927], [3.205, 13.319, 0.264], [2.923, 6.75, 6.26], [8.189, 13.81, 0.488], [2.468, 4.05, 9.193], [8.874, 10.406, 14.025], [14.086, 4.603, 5.258], [0.813, 10.91, 12.755], [4.44, 11.986, 7.395], [0.369, 14.082, 12.705], [13.116, 9.76, 3.094], [12.059, 3.146, 11.106], [1.334, 12.149, 4.219], [6.525, 11.696, 2.225], [6.378, 3.402, 4.773], [5.547, 8.186, 6.802], [10.637, 13.49, 12.239], [7.552, 2.577, 12.076], [11.611, 13.43, 1.599], [0.773, 14.416, 8.49], [10.055, 0.869, 13.927], [14.364, 1.808, 13.954], [0.952, 7.482, 2.967], [7.336, 0.682, 10.042], [7.816, 10.678, 10.045], [5.967, 1.53, 2.751], [12.167, 1.446, 7.187], [10.229, 5.905, 13.637], [5.055, 7.768, 10.075], [3.663, 10.637, 11.437], [8.369, 6.077, 6.243], [0.722, 7.588, 0.014], [11.468, 8.867, 10.54], [7.664, 3.494, 0.546], [11.54, 8.124, 1.506], [13.553, 13.952, 10.432], [5.784, 0.101, 14.059], [5.845, 7.925, 0.548], [12.851, 10.859, 13.711], [1.161, 2.082, 5.798], [3.704, 0.277, 3.774], [9.346, 8.999, 4.709], [7.092, 5.954, 10.25], [4.393, 1.342, 8.209], [3.454, 1.502, 12.119], [8.758, 1.181, 6.562], [11.806, 6.249, 4.696], [5.65, 7.997, 3.96], [9.944, 7.453, 8.538], [4.613, 5.233, 12.955], [12.481, 5.757, 11.877], [5.976, 14.332, 6.712], [14.259, 6.448, 8.858], [7.446, 10.42, 6.195], [10.008, 14.723, 9.815], [3.484, 9.387, 1.026]]}}, "structure_relaxed_by_dft": {"cubic_cell_side_angstrom": 14.999, "positions_angstrom": {"As": [[14.715, 9.217, 9.034], [10.647, 4.742, 5.779], [7.701, 9.711, 1.37], [1.865, 8.942, 5.551], [4.976, 3.318, 0.259], [10.339, 0.4, 2.799], [13.605, 9.767, 6.839], [14.869, 2.148, 8.272], [13.341, 8.529, 14.309], [7.086, 13.013, 12.364], [11.902, 4.254, 7.898], [4.047, 5.199, 1.595], [2.669, 1.757, 1.989], [5.171, 3.007, 11.385], [11.796, 11.901, 3.959], [5.781, 10.971, 12.992], [10.391, 11.702, 10.447], [13.304, 12.123, 7.68], [2.723, 3.896, 3.267], [3.454, 2.926, 6.713]], "Ge": [[2.576, 6.41, 8.486], [4.592, 11.804, 0.096], [11.183, 9.391, 7.172], [0.515, 5.043, 2.943], [6.002, 5.506, 3.091]], "Te": [[1.905, 3.167, 13.728], [0.197, 0.945, 2.192], [8.156, 5.801, 1.64], [1.983, 10.112, 8.028], [10.583, 11.987, 7.768], [13.984, 4.665, 0.766], [13.468, 13.395, 5.372], [3.783, 10.624, 4.577], [9.942, 4.054, 9.631], [9.579, 14.143, 5.023], [0.648, 8.317, 11.907], [12.002, 2.114, 3.979], [11.571, 3.996, 2.009], [5.218, 13.917, 10.703], [0.68, 11.784, 1.844], [8.583, 8.194, 12.865], [6.799, 4.599, 7.905], [2.665, 13.507, 0.642], [3.106, 6.6, 5.912], [8.376, 13.835, 0.733], [2.724, 3.856, 9.09], [8.877, 10.685, 14.163], [14.364, 4.638, 5.267], [1.124, 10.963, 12.68], [4.862, 11.94, 6.85], [0.408, 14.093, 13.115], [13.474, 9.87, 3.322], [11.771, 3.436, 11.618], [1.318, 12.16, 4.633], [6.384, 11.848, 2.126], [6.88, 3.558, 4.639], [5.825, 8.274, 6.56], [10.788, 13.791, 12.618], [7.678, 2.638, 12.198], [11.864, 13.44, 1.814], [0.726, 14.743, 8.894], [10.369, 0.703, 14.638], [14.625, 1.557, 14.5], [0.971, 7.58, 2.81], [7.727, 0.838, 10.022], [7.848, 11.212, 10.26], [6.104, 1.553, 2.9], [12.381, 1.665, 7.508], [10.302, 6.408, 14.067], [4.407, 7.852, 9.808], [3.88, 11.379, 11.152], [8.622, 6.405, 6.508], [0.762, 7.508, 14.68], [11.777, 9.526, 10.833], [7.662, 3.397, 0.351], [11.876, 8.439, 1.501], [13.797, 14.222, 10.846], [6.095, 14.86, 14.468], [5.707, 8.248, 0.328], [13.696, 11.119, 14.241], [1.121, 1.849, 5.938], [3.775, 0.422, 3.998], [9.786, 8.997, 5.022], [6.38, 5.922, 10.31], [4.475, 0.878, 8.053], [3.554, 1.056, 12.412], [8.777, 1.305, 6.548], [12.365, 6.65, 5.131], [5.892, 8.025, 3.756], [10.311, 7.89, 9.079], [4.541, 4.87, 13.127], [12.505, 5.99, 12.377], [6.36, 14.577, 6.483], [14.989, 6.588, 8.785], [7.492, 10.563, 6.162], [10.489, 0.376, 10.388], [3.425, 9.643, 1.018]]}}, "run_times": ["melt and quench on a learned NEP in LAMMPS, and an anneal on PET-MAD-S 1.6, 6 runs (97 to 103 atoms): 909 to 1,011 s each on 4 vCPUs (AMD EPYC).", "r²SCAN+rVV10 relaxation in VASP, 6 runs (97 to 103 atoms): 2,073 to 4,472 s each on 16 vCPUs (AMD EPYC).", "r²SCAN response to a field in VASP (97 atoms): 4,764 s on 16 vCPUs (AMD EPYC).", "r²SCAN+rVV10 force constants in VASP (97 atoms): 982 s on 16 vCPUs (AMD EPYC).", "r²SCAN+rVV10 elastic constants in VASP, 6 runs (97 to 103 atoms): 965 to 2,617 s each on 16 vCPUs (AMD EPYC, Intel Xeon).", "HSE06 levels in VASP, 4 runs (97 to 103 atoms): 225 to 306 s each on 16 vCPUs (AMD EPYC, Intel Xeon).", "r²SCAN optical spectrum in VASP, 4 runs (97 to 103 atoms): 513 to 835 s each on 16 vCPUs (AMD EPYC, Intel Xeon).", "r²SCAN response to a field in VASP, with no result, 3 runs: 136 to 9,225 s each on 16 vCPUs (AMD EPYC, Intel Xeon)."]}